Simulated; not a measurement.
{"formula": "LaMg2InGa", "space_group": "I4mm", "property": "Bader charges", "method": {"name": "r²SCAN, with Bader's analysis of the density", "program": "our DFT code", "known_error": "In our tests on over 100 crystals, our DFT code's and VASP's mean charges of an element differed by 0.01 e in the median, and by about 0.3 e at most, in perchlorates, where our DFT code's match a calculation with all the electrons."}, "notes": ["A Bader charge is not an oxidation state: in a salt it's usually smaller, and in an alloy it also counts how the atoms share the space.", "Our own script averages the atoms' charges, and gives any maximum of the density on a bond between two like atoms of a non-metal or metalloid to those atoms.", "Electrons between the atoms, as in an electride, count as an atom's unless the density has a maximum there."], "structure": {"cell": {"a": 4.508, "c": 12.17}, "sites": [["La", "2a", 0, 0, 0], ["Mg", "4b", 0, 0.5, 0.2332], ["In", "2a", 0, 0, 0.3835], ["Ga", "2a", 0, 0, 0.6]], "relaxed_in": "r²SCAN", "starting_structure": "a calculated one from the Open Quantum Materials Database"}, "values": {"mean_charges_e": {"La": 1.41, "Mg": 1.39, "In": -2.01, "Ga": -2.18}, "mean_basin_volumes_Å3": {"La": 26.3, "Mg": 8.3, "In": 43.0, "Ga": 37.9}}, "ground_state": {"method": "r²SCAN", "program": "our DFT code", "energy_above_hull_meV_per_atom": 4, "magnetic_order": "none"}, "run_times": {"this_property": ["Our DFT code, r²SCAN single point with Bader charges (5 atoms, 800 k-points): 17 s on 4 vCPUs (AMD EPYC)."]}}